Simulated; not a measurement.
{"material": "amorphous SiO₂/largely crystalline HfO₂ with an oxide layer of 75% P and 25% Ti", "family": "dipole layers between amorphous silica and largely crystalline hafnia", "design": {"dopant": "P", "codopant": "Ti", "share": 25}, "added_cations_1e14_per_cm2": {"P": 5.44, "Ti": 1.81}, "method": "Learned potentials made this structure. NEP89 quenched the two films, and PET-MAD relaxed them, and then, with every mass set to 25 u, melted the middle of the stack at 5000 K, held it at 3200 K for 4.5 ps, cooled it to 1400 K in 9 ps and then to 100 K, and relaxed it. r²SCAN at 500 eV (PAW, Γ point, dipole correction) then relaxed it for up to 12 steps, towards 0.12 eV/Å. Atoms tagged 0 stayed where the potentials put them, and those tagged 2 moved as one body. The undoped stacks' and crystalline oxides' values were calculated beforehand in the DFT code, with the same PAW files. A threshold shift is the vacuum step of a blank, which is the same stack with a layer of HfO₂, less this stack's. Each film's order is measured by the strongest Bragg peak of its outermost 12 cations, which is 1 in a perfect crystal. With only that many atoms, even a glass has a sizeable peak by chance. They are mostly atoms that are held during the melt, so either film can be less ordered nearer the layer. A cell counts only if a chain of bonds to oxygen joins the silica to the hafnia. By our own rule, a bond is within 1.25 times the sum of two covalent radii, or 3.1 Å for Ag, Cd, Hg, Tl, Pb, Bi and Po. This test wasn't applied to the blank's cells, or to those of the check against measurements. In trials with P alone, no chain of bonds joined the silica to the hafnia in 3 of 16 cells. The shift of such a cell is that of two separate faces with the oxide between them, and not of a bonded gate stack.", "check_against_measurements": "This method missed its check: for six elements, differences between mean shifts were 0.32 V off, where 0.25 was allowed and predicting no change gives 0.44. That supports a large change's direction, and not its size. The other quantities are unchecked. No measured shift was compared for P. Measured with Ti alone, in other stacks: about +0.25 V for 1 nm of its oxide (Maeng et al., Applied Physics Letters 96, 082905, 2010).", "limits": "There is no silicon channel, gate metal or fixed charge, and the layer was put at the interface by hand. The potentials have no explicit long-range electrostatics. PET-MAD's energies favour large dipoles more than r²SCAN's do, so it probably exaggerates differences between layers. The slab's free faces can set its gap. The melt's height is fixed by an assumed volume for each oxide, which the added thickness mostly repeats.", "zero_of_the_shifts": "The blank only adds HfO₂ to HfO₂, which should shift nothing, yet its vacuum step lies 0.26 ± 0.05 V from that of the stack with no layer, for an unknown cause. So the zero of these shifts is unsure by about that much, and those from the blank were mostly more negative than the measured ones.", "threshold_shift_of_all_cells_V": {"mean": -0.419, "standard_error": 0.09, "cells": 112, "mean_from_the_stack_with_no_layer": -0.178}, "r2SCAN": {"vacuum_step_hafnia_less_silica_eV": -0.414, "slab_gap_eV": 3.261, "highest_filled_state_shares": {"O": 0.95, "Si": 0.0, "Hf": 0.05, "P": 0.0, "Ti": 0.0}, "lowest_empty_state_shares": {"O": 0.21, "Si": 0.02, "Hf": 0.0, "P": 0.0, "Ti": 0.77}, "threshold_shift_V": -1.145, "largest_force_left_eV_per_angstrom": 0.083, "dopants": {"P": {"effective_coordination_number": 3.97, "oxygen_bond_angstrom": 1.535, "share_of_its_oxygens_on_Si": 0.12, "share_of_its_oxygens_on_Hf": 0.71}, "Ti": {"effective_coordination_number": 4.08, "oxygen_bond_angstrom": 1.836, "share_of_its_oxygens_on_Si": 0.33, "share_of_its_oxygens_on_Hf": 0.33}}, "strongest_Bragg_peak_of_the_outermost": {"Hf": 1.0, "Si": 0.56}, "fewest_bonds_to_cut_to_part_the_films": 5, "Si_O_Si_bridges": 44, "oxygens_on_one_Si": 8, "O_O_bonds": 0}, "structure_from_the_learned_potentials": {"cell_angstrom": [10.5, 10.5, 30.0], "elements": "O O Si O O O O Si Si O O Si O O O Si O O Si Si Si O O Si O O O Si O O Si Si O O O O O Si Si O O O Si Si O O Si O O Si O O O O O O O O O Si O Si Si O O O O Si Si O O Si O Hf O Hf O Hf Hf O O Hf Hf O O O O Hf O O O O O O O Hf O Hf O Hf O Hf O O Hf O O Hf O O O Hf O Hf O O O O O Hf O O O Hf O O O O Hf Hf O Hf Hf Hf O O O Hf O O O O O Hf O O O P O O O O P O O O O P Ti O O P P O O O Ti P O O O", "tags": "011101000101001110010010000011001100010010101110111010100001101011110111112211121121222211222112111112122111222222221111121112121221121222211222111111111111111111111111111", "positions_angstrom": [[2.293, 9.936, 7.152], [8.156, 0.537, 9.469], [2.678, 5.564, 12.267], [1.551, 4.663, 13.02], [10.026, 10.475, 7.357], [8.207, 7.304, 9.577], [7.614, 9.796, 6.048], [3.198, 8.731, 6.557], [0.568, 2.601, 8.625], [2.607, 9.14, 14.839], [9.346, 1.275, 5.26], [5.572, 9.123, 11.17], [1.461, 1.271, 8.632], [9.196, 4.045, 5.391], [5.508, 2.549, 12.27], [6.692, 6.718, 9.578], [6.596, 8.85, 12.448], [6.15, 9.936, 8.204], [1.002, 10.329, 8.051], [7.06, 2.654, 12.624], [3.392, 6.002, 7.434], [3.493, 7.612, 7.71], [5.958, 0.804, 15.88], [0.441, 7.893, 5.757], [5.853, 1.203, 6.242], [0.282, 7.858, 7.399], [1.754, 5.787, 7.5], [6.083, 5.442, 6.699], [6.65, 5.514, 10.696], [5.895, 0.111, 10.651], [0.398, 6.431, 8.209], [9.341, 2.633, 6.181], [7.524, 4.168, 12.881], [3.603, 3.137, 10.641], [2.081, 8.043, 5.485], [0.166, 2.857, 7.083], [4.703, 9.292, 6.076], [2.936, 4.276, 9.689], [6.062, 10.117, 6.587], [10.09, 9.16, 5.176], [3.023, 2.552, 13.281], [6.029, 2.026, 8.703], [1.922, 3.484, 14.103], [9.2, 10.286, 5.952], [0.918, 9.475, 9.46], [1.506, 3.771, 9.176], [0.448, 9.666, 11.009], [9.614, 5.577, 7.613], [10.192, 0.586, 11.198], [4.06, 3.224, 12.207], [9.769, 2.595, 9.591], [6.267, 6.156, 8.142], [2.635, 5.56, 10.643], [4.55, 5.86, 6.232], [1.564, 9.571, 12.164], [10.116, 6.56, 5.245], [7.469, 5.895, 5.926], [5.995, 3.833, 6.703], [8.076, 2.392, 7.16], [6.555, 0.576, 9.272], [9.027, 9.766, 15.979], [9.087, 5.544, 6.037], [9.059, 1.44, 10.457], [3.85, 4.76, 8.403], [9.848, 8.506, 11.307], [8.922, 6.137, 11.821], [5.737, 7.914, 10.11], [9.432, 7.124, 10.631], [6.465, 2.39, 7.185], [8.034, 2.052, 11.531], [0.207, 6.544, 9.793], [7.434, 5.575, 12.121], [6.49, 4.779, 21.109], [8.207, 9.392, 20.296], [4.693, 0.532, 22.815], [8.185, 1.794, 24.394], [2.967, 9.922, 21.176], [1.231, 5.686, 20.42], [3.195, 5.154, 17.049], [6.431, 2.945, 24.822], [7.385, 3.099, 18.73], [10.115, 2.69, 16.163], [9.931, 4.379, 23.291], [3.71, 2.099, 19.981], [4.692, 5.782, 22.809], [9.938, 0.503, 24.768], [1.181, 0.537, 22.81], [4.687, 7.041, 24.391], [6.27, 3.266, 15.871], [9.666, 4.514, 16.974], [9.94, 8.194, 24.821], [8.188, 8.51, 23.007], [4.69, 8.508, 23.002], [6.41, 9.757, 21.129], [1.293, 9.55, 19.002], [4.686, 1.794, 24.394], [6.33, 8.996, 17.282], [4.633, 5.375, 20.597], [8.055, 7.443, 20.49], [4.86, 10.308, 17.396], [0.965, 8.458, 16.528], [1.182, 1.794, 24.392], [8.843, 9.035, 18.397], [1.182, 3.261, 23.001], [1.184, 7.045, 24.387], [1.624, 7.502, 20.706], [2.459, 6.253, 18.637], [6.263, 4.475, 17.515], [6.441, 0.503, 24.765], [4.685, 3.256, 22.999], [2.934, 5.752, 24.753], [9.938, 9.631, 23.294], [8.18, 5.787, 22.81], [2.933, 4.375, 23.288], [8.182, 3.26, 23.003], [1.176, 5.785, 22.807], [0.525, 2.715, 14.452], [2.835, 4.666, 21.119], [4.543, 7.209, 20.143], [1.182, 0.138, 20.679], [5.978, 1.017, 18.686], [2.935, 8.192, 24.819], [1.366, 1.741, 19.532], [2.969, 8.171, 19.378], [9.994, 4.739, 21.13], [6.436, 5.752, 24.767], [5.034, 5.575, 16.496], [6.435, 8.193, 24.824], [10.428, 9.86, 17.464], [6.44, 9.627, 23.296], [8.193, 0.536, 22.812], [4.858, 0.519, 20.693], [8.247, 5.591, 20.646], [6.434, 4.378, 23.293], [4.364, 9.722, 19.218], [9.932, 2.946, 24.821], [2.935, 0.502, 24.761], [8.187, 7.042, 24.395], [2.934, 2.943, 24.819], [8.327, 0.928, 19.573], [9.96, 9.754, 21.161], [1.187, 8.511, 22.997], [9.931, 5.753, 24.763], [2.938, 9.627, 23.294], [7.17, 8.181, 14.811], [2.372, 3.553, 18.251], [2.58, 6.744, 15.837], [2.397, 8.228, 16.049], [6.38, 2.001, 20.815], [6.575, 6.481, 13.161], [4.772, 8.06, 13.964], [10.117, 6.064, 18.902], [6.228, 7.913, 13.667], [7.808, 5.575, 18.371], [7.23, 1.805, 14.002], [3.231, 1.248, 17.694], [0.349, 1.25, 17.124], [2.698, 2.168, 18.81], [7.911, 8.558, 16.549], [4.07, 9.201, 11.663], [2.471, 7.057, 12.765], [7.091, 1.809, 19.473], [6.899, 1.92, 15.512], [8.996, 6.89, 16.67], [2.468, 4.023, 15.528], [3.376, 8.721, 17.171], [2.956, 8.735, 12.996], [9.23, 5.806, 17.696], [4.103, 4.814, 12.614], [4.79, 4.491, 18.766], [8.288, 1.909, 16.166]]}, "structure_after_r2SCAN": {"cell_angstrom": [10.5, 10.5, 30.0], "elements": "O O Si O O O O Si Si O O Si O O O Si O O Si Si Si O O Si O O O Si O O Si Si O O O O O Si Si O O O Si Si O O Si O O Si O O O O O O O O O Si O Si Si O O O O Si Si O O Si O Hf O Hf O Hf Hf O O Hf Hf O O O O Hf O O O O O O O Hf O Hf O Hf O Hf O O Hf O O Hf O O O Hf O Hf O O O O O Hf O O O Hf O O O O Hf Hf O Hf Hf Hf O O O Hf O O O O O Hf O O O P O O O O P O O O O P Ti O O P P O O O Ti P O O O", "tags": "011101000101001110010010000011001100010010101110111010100001101011110111112211121121222211222112111112122111222222221111121112121221121222211222111111111111111111111111111", "positions_angstrom": [[2.293, 9.936, 7.152], [8.165, 0.541, 9.444], [2.714, 5.58, 12.239], [1.523, 4.698, 12.916], [10.026, 10.475, 7.357], [8.21, 7.293, 9.578], [7.614, 9.796, 6.048], [3.198, 8.731, 6.557], [0.568, 2.601, 8.625], [2.61, 9.111, 14.826], [9.346, 1.275, 5.26], [5.627, 9.129, 11.186], [1.461, 1.271, 8.632], [9.196, 4.045, 5.391], [5.486, 2.507, 12.326], [6.691, 6.718, 9.583], [6.687, 8.856, 12.427], [6.15, 9.936, 8.204], [1.002, 10.329, 8.051], [7.054, 2.633, 12.64], [3.392, 6.002, 7.434], [3.493, 7.612, 7.71], [6.286, 0.692, 15.962], [0.441, 7.893, 5.757], [5.853, 1.203, 6.242], [0.282, 7.858, 7.399], [1.754, 5.787, 7.5], [6.083, 5.442, 6.699], [6.625, 5.516, 10.696], [5.927, 0.118, 10.657], [0.398, 6.431, 8.209], [9.341, 2.633, 6.181], [7.463, 4.167, 12.89], [3.619, 3.14, 10.638], [2.081, 8.043, 5.485], [0.166, 2.857, 7.083], [4.703, 9.292, 6.076], [2.944, 4.274, 9.688], [6.062, 10.117, 6.587], [10.09, 9.16, 5.176], [2.961, 2.557, 13.241], [6.029, 2.026, 8.703], [1.71, 3.409, 13.9], [9.2, 10.286, 5.952], [0.914, 9.475, 9.455], [1.512, 3.768, 9.183], [0.437, 9.66, 11.005], [9.614, 5.577, 7.613], [10.161, 0.568, 11.195], [4.058, 3.208, 12.21], [9.776, 2.592, 9.594], [6.267, 6.156, 8.142], [2.68, 5.582, 10.617], [4.55, 5.86, 6.232], [1.584, 9.582, 12.133], [10.116, 6.56, 5.245], [7.469, 5.895, 5.926], [5.995, 3.833, 6.703], [8.076, 2.392, 7.16], [6.563, 0.579, 9.269], [9.243, 9.693, 15.969], [9.087, 5.544, 6.037], [9.046, 1.445, 10.455], [3.85, 4.76, 8.403], [9.87, 8.478, 11.311], [8.891, 6.126, 11.826], [5.751, 7.929, 10.106], [9.427, 7.102, 10.639], [6.465, 2.39, 7.185], [7.996, 2.088, 11.482], [0.201, 6.518, 9.794], [7.395, 5.574, 12.132], [6.773, 4.73, 21.15], [8.463, 9.356, 20.323], [4.95, 0.47, 22.834], [8.442, 1.732, 24.413], [3.203, 9.834, 21.193], [1.446, 5.58, 20.466], [3.012, 5.033, 16.908], [6.688, 2.883, 24.842], [7.475, 2.902, 18.555], [10.429, 2.713, 16.0], [10.188, 4.317, 23.31], [3.872, 1.893, 19.916], [4.949, 5.72, 22.828], [10.195, 0.441, 24.787], [1.439, 0.475, 22.829], [4.944, 6.979, 24.41], [6.439, 3.171, 15.876], [9.81, 4.432, 16.968], [10.198, 8.132, 24.84], [8.445, 8.448, 23.026], [4.947, 8.446, 23.021], [6.648, 9.661, 21.142], [1.499, 9.504, 18.994], [4.943, 1.732, 24.413], [6.492, 8.758, 17.236], [4.891, 5.301, 20.668], [8.324, 7.407, 20.495], [5.087, 10.132, 17.364], [1.094, 8.379, 16.607], [1.44, 1.732, 24.411], [9.017, 9.053, 18.395], [1.439, 3.199, 23.02], [1.441, 6.983, 24.406], [1.809, 7.414, 20.663], [2.515, 6.122, 18.542], [6.33, 4.357, 17.556], [6.699, 0.442, 24.784], [4.942, 3.194, 23.018], [3.192, 5.69, 24.772], [10.195, 9.569, 23.313], [8.438, 5.725, 22.829], [3.191, 4.313, 23.307], [8.44, 3.198, 23.022], [1.434, 5.723, 22.826], [0.336, 2.574, 14.068], [3.07, 4.586, 21.125], [4.681, 7.076, 20.039], [1.446, 0.088, 20.681], [6.228, 0.732, 18.725], [3.192, 8.13, 24.838], [1.536, 1.634, 19.406], [3.111, 8.037, 19.29], [10.235, 4.654, 21.17], [6.693, 5.69, 24.786], [4.862, 5.209, 16.508], [6.692, 8.132, 24.843], [10.615, 9.881, 17.463], [6.698, 9.565, 23.315], [8.45, 0.474, 22.831], [5.074, 0.359, 20.674], [8.505, 5.553, 20.67], [6.691, 4.317, 23.312], [4.522, 9.575, 19.166], [10.19, 2.884, 24.84], [3.192, 0.44, 24.78], [8.444, 6.98, 24.414], [3.191, 2.881, 24.838], [8.566, 0.914, 19.617], [10.23, 9.707, 21.169], [1.444, 8.449, 23.016], [10.189, 5.691, 24.782], [3.195, 9.565, 23.313], [7.391, 8.144, 14.743], [2.648, 3.391, 18.14], [2.593, 6.67, 15.691], [2.476, 8.148, 16.01], [6.529, 1.934, 20.751], [6.525, 6.502, 13.145], [4.916, 8.212, 14.079], [10.201, 5.908, 18.955], [6.336, 7.958, 13.688], [7.906, 5.462, 18.356], [7.294, 1.741, 13.968], [3.456, 1.091, 17.602], [0.607, 1.209, 16.913], [2.905, 1.996, 18.718], [8.128, 8.476, 16.535], [4.133, 9.214, 11.7], [2.586, 7.07, 12.764], [7.266, 1.685, 19.436], [7.133, 1.862, 15.514], [9.155, 6.815, 16.721], [1.905, 3.848, 15.493], [3.542, 8.557, 17.078], [2.971, 8.778, 12.99], [9.34, 5.685, 17.716], [4.102, 4.794, 12.625], [5.094, 4.307, 18.974], [8.57, 1.923, 16.026]]}, "notes_on_the_results": {"note": "This is one small cell. Its step scatters from cell to cell by 0.6 to 1.2 V, depending on the layer, so only the mean of many is a prediction. A state's shares are as the DFT code divides it among the atoms, and another division would give other shares. In 32 of the 112 cells in the mean, cutting 3 bonds or fewer would part the two films. The other 80 have a mean shift of −0.44 ± 0.11 V."}, "run_times": ["melt and quench of 2 cells with the learned potential PET-MAD, 64 runs (171 atoms): 2,286 to 6,537 s each on 4 vCPUs (AMD EPYC, Intel Xeon).", "r²SCAN relaxation, 127 runs (171 atoms): 95 to 1,172 s each on 16 vCPUs (AMD EPYC, Intel Xeon).", "HSE06 single point, 3 runs (171 atoms): 509 to 821 s each on 16 vCPUs (AMD EPYC, Intel Xeon)."]}